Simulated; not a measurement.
{"material": "amorphous SiO₂/largely crystalline HfO₂ with an oxide layer of 75% Ta and 25% Ba", "family": "dipole layers between amorphous silica and largely crystalline hafnia", "design": {"dopant": "Ta", "codopant": "Ba", "share": 25}, "added_cations_1e14_per_cm2": {"Ba": 1.81, "Ta": 5.44}, "method": "Learned potentials made this structure. NEP89 quenched the two films, and PET-MAD relaxed them, and then, with every mass set to 25 u, melted the middle of the stack at 5000 K, held it at 3200 K for 4.5 ps, cooled it to 1400 K in 9 ps and then to 100 K, and relaxed it. r²SCAN at 500 eV (PAW, Γ point, dipole correction) then relaxed it for up to 12 steps, towards 0.12 eV/Å. Atoms tagged 0 stayed where the potentials put them, and those tagged 2 moved as one body. The undoped stacks' and crystalline oxides' values were calculated beforehand in the DFT code, with the same PAW files. A threshold shift is the vacuum step of a blank, which is the same stack with a layer of HfO₂, less this stack's.", "check_against_measurements": "This method missed its check: for six elements, differences between mean shifts were 0.32 V off, where 0.25 was allowed and predicting no change gives 0.44. That supports a large change's direction, and not its size. The other quantities are unchecked. No measured shift was compared for Ba.", "limits": "There is no silicon channel, gate metal or fixed charge, and the layer was put at the interface by hand. The potentials have no explicit long-range electrostatics. PET-MAD's energies favour large dipoles more than r²SCAN's do, so it probably exaggerates differences between layers. The slab's free faces can set its gap. The melt's height is fixed by an assumed volume for each oxide, which the added thickness mostly repeats.", "note": "This is one small glass. Its step scatters from glass to glass by 0.6 to 1.2 V, depending on the layer, so only the mean of many is a prediction. A state's shares are as the DFT code divides it among the atoms, and another division would give other shares.", "zero_of_the_shifts": "The blank only adds HfO₂ to HfO₂, which should shift nothing, yet its vacuum step lies 0.26 ± 0.05 V from that of the stack with no layer, for an unknown cause. So the zero of these shifts is unsure by about that much, and those from the blank were mostly more negative than the measured ones.", "threshold_shift_of_all_cells_V": {"mean": -0.51, "standard_error": 0.082, "cells": 127, "mean_from_the_stack_with_no_layer": -0.246}, "r2SCAN": {"vacuum_step_hafnia_less_silica_eV": -0.529, "slab_gap_eV": 3.752, "highest_filled_state_shares": {"Si": 0.0, "O": 0.95, "Hf": 0.05, "Ta": 0.0, "Ba": 0.0}, "lowest_empty_state_shares": {"Si": 0.01, "O": 0.38, "Hf": 0.04, "Ta": 0.55, "Ba": 0.02}, "threshold_shift_V": -1.383, "largest_force_left_eV_per_angstrom": 0.053, "dopants": {"Ba": {"effective_coordination_number": 5.48, "oxygen_bond_angstrom": 2.696, "share_of_its_oxygens_on_Si": 0.58, "share_of_its_oxygens_on_Hf": 0.17}, "Ta": {"effective_coordination_number": 4.97, "oxygen_bond_angstrom": 1.934, "share_of_its_oxygens_on_Si": 0.32, "share_of_its_oxygens_on_Hf": 0.46}}, "Si_O_Si_bridges": 42, "oxygens_on_one_Si": 12, "O_O_bonds": 0}, "structure_from_the_learned_potentials": {"cell_angstrom": [10.5, 10.5, 30.0], "elements": "Si Si O O O O Si Si O Si Si Si O O Si O O O O O Si Si Si O Si Si O O Si Si O Si O O O O O Si Si O O O O O O O O O O O Si O Si O O O Si O O O Si O O O O O O O O Si Si O O O O O O O O Hf Hf O Hf Hf O O Hf O O Hf Hf O O O Hf O O O O O O O Hf O O Hf Hf Hf Hf O O Hf Hf O O O Hf Hf O O O O O O Hf O O Hf Hf O O O O Hf O O Hf O O O Hf O Hf O Ta Ba Ta Ta O Ta O O O Ta O O O Ta O O Ba O O O O O O O O", "tags": "0101000101110111110101010110000011101111000110111011010110100001100110101222221122222221122112121212111111122221122122211121221212122111112211111111111111111111111111111", "positions_angstrom": [[0.085, 1.847, 6.457], [1.007, 8.117, 9.52], [5.733, 1.923, 9.12], [1.358, 2.757, 11.564], [9.48, 2.924, 5.826], [9.494, 8.159, 6.397], [8.336, 3.964, 6.453], [2.057, 8.485, 12.491], [6.788, 7.422, 6.168], [2.987, 2.921, 11.7], [6.926, 1.98, 10.21], [6.927, 0.81, 12.921], [6.843, 3.628, 5.878], [3.987, 6.318, 11.263], [4.655, 7.808, 11.338], [3.219, 4.326, 12.576], [6.044, 7.75, 12.199], [8.504, 7.329, 13.252], [8.656, 5.58, 6.349], [7.397, 7.289, 15.508], [0.212, 9.227, 6.748], [0.351, 3.986, 11.21], [4.4, 2.756, 8.725], [9.55, 4.16, 12.187], [8.275, 7.118, 6.829], [8.679, 7.121, 9.946], [1.489, 9.233, 13.778], [4.267, 8.167, 5.386], [3.259, 9.254, 6.136], [3.869, 7.798, 8.504], [1.657, 8.867, 6.025], [5.261, 3.991, 6.14], [7.208, 4.459, 13.154], [8.09, 5.849, 10.782], [1.316, 8.709, 11.023], [4.216, 2.88, 5.514], [5.706, 1.057, 13.912], [0.889, 3.099, 15.795], [8.81, 6.752, 14.774], [3.655, 3.064, 10.188], [1.594, 2.156, 5.908], [10.28, 0.24, 6.261], [2.362, 7.375, 8.932], [4.835, 8.163, 9.774], [3.651, 8.787, 12.153], [8.092, 7.309, 8.45], [7.556, 9.78, 13.079], [3.536, 1.812, 12.712], [8.403, 1.594, 9.623], [3.715, 9.208, 7.707], [7.986, 4.516, 11.727], [8.236, 8.399, 10.868], [5.203, 6.975, 6.065], [7.169, 3.473, 10.787], [8.313, 3.641, 8.034], [10.149, 2.83, 14.733], [7.583, 8.313, 12.349], [0.012, 2.103, 8.059], [10.285, 7.07, 9.746], [4.516, 6.73, 7.505], [3.172, 1.799, 6.185], [5.078, 5.465, 5.44], [3.427, 1.845, 7.796], [1.358, 5.259, 11.05], [10.11, 3.799, 9.817], [3.462, 0.288, 5.629], [4.916, 3.97, 7.752], [10.123, 7.394, 15.411], [6.507, 0.938, 11.367], [9.313, 2.744, 8.927], [2.638, 5.71, 11.934], [0.502, 9.185, 8.367], [5.869, 3.533, 18.484], [4.33, 4.283, 22.801], [1.853, 2.528, 24.559], [4.662, 6.032, 24.613], [9.912, 2.525, 24.614], [1.853, 6.03, 24.56], [3.567, 10.229, 14.868], [9.369, 6.033, 19.488], [3.219, 9.529, 23.086], [7.102, 9.531, 24.558], [5.807, 7.778, 24.188], [0.556, 4.275, 24.188], [4.33, 0.78, 22.802], [1.802, 7.78, 22.6], [0.555, 7.776, 24.187], [10.493, 0.718, 19.103], [7.896, 7.74, 19.318], [0.558, 0.776, 24.189], [8.47, 9.528, 23.086], [2.271, 2.346, 15.223], [5.6, 5.658, 20.197], [9.582, 0.777, 22.801], [4.217, 2.458, 19.418], [7.052, 7.776, 22.6], [3.193, 4.182, 19.015], [1.853, 9.528, 24.559], [0.869, 9.73, 16.589], [7.104, 6.031, 24.56], [0.292, 2.456, 17.151], [3.008, 9.494, 20.75], [6.942, 4.094, 20.469], [6.752, 3.839, 15.833], [4.539, 7.726, 19.595], [1.67, 7.69, 20.44], [1.628, 4.425, 20.454], [3.218, 6.032, 23.086], [5.805, 0.779, 24.188], [4.661, 9.529, 24.613], [7.1, 2.528, 24.558], [4.369, 9.701, 18.973], [9.609, 9.485, 19.326], [9.913, 6.026, 24.611], [1.802, 4.279, 22.603], [2.97, 6.027, 20.976], [8.469, 2.526, 23.087], [8.469, 6.027, 23.086], [4.659, 2.532, 24.614], [0.557, 9.43, 20.765], [2.948, 2.537, 21.006], [0.354, 4.728, 18.732], [9.58, 4.275, 22.802], [6.036, 8.759, 17.718], [3.219, 2.531, 23.086], [7.052, 0.778, 22.602], [0.534, 2.695, 20.441], [5.804, 4.28, 24.189], [9.785, 2.689, 18.841], [7.049, 4.28, 22.603], [4.891, 1.92, 16.254], [1.802, 0.781, 22.601], [9.58, 7.778, 22.799], [6.356, 7.6, 20.623], [8.001, 5.954, 21.029], [0.396, 6.068, 20.897], [6.977, 0.872, 20.407], [2.997, 0.885, 19.028], [4.331, 7.781, 22.799], [9.912, 9.526, 24.613], [1.569, 0.753, 20.479], [8.389, 4.256, 19.087], [0.675, 6.326, 16.953], [0.113, 7.736, 18.961], [8.247, 3.365, 14.63], [5.225, 5.726, 14.825], [2.308, 9.017, 15.833], [7.623, 7.969, 17.33], [8.926, 5.153, 14.9], [4.062, 5.973, 18.867], [8.092, 1.861, 13.312], [8.0, 1.85, 15.968], [7.908, 1.621, 18.576], [3.925, 1.453, 14.613], [2.087, 6.873, 12.902], [1.15, 4.677, 16.01], [4.869, 5.991, 17.27], [6.544, 2.297, 17.179], [3.42, 9.198, 17.33], [2.288, 6.699, 18.576], [9.672, 10.484, 14.969], [8.243, 2.478, 20.993], [2.216, 7.166, 15.911], [5.545, 0.941, 18.659], [9.031, 6.42, 17.495], [8.39, 9.889, 20.843], [5.869, 9.598, 20.527], [5.654, 2.466, 20.826], [8.718, 9.433, 17.359]]}, "structure_after_r2SCAN": {"cell_angstrom": [10.5, 10.5, 30.0], "elements": "Si Si O O O O Si Si O Si Si Si O O Si O O O O O Si Si Si O Si Si O O Si Si O Si O O O O O Si Si O O O O O O O O O O O Si O Si O O O Si O O O Si O O O O O O O O Si Si O O O O O O O O Hf Hf O Hf Hf O O Hf O O Hf Hf O O O Hf O O O O O O O Hf O O Hf Hf Hf Hf O O Hf Hf O O O Hf Hf O O O O O O Hf O O Hf Hf O O O O Hf O O Hf O O O Hf O Hf O Ta Ba Ta Ta O Ta O O O Ta O O O Ta O O Ba O O O O O O O O", "tags": "0101000101110111110101010110000011101111000110111011010110100001100110101222221122222221122112121212111111122221122122211121221212122111112211111111111111111111111111111", "positions_angstrom": [[0.085, 1.847, 6.457], [1.025, 8.144, 9.518], [5.733, 1.923, 9.12], [1.397, 2.778, 11.562], [9.48, 2.924, 5.826], [9.494, 8.159, 6.397], [8.336, 3.964, 6.453], [2.143, 8.573, 12.412], [6.788, 7.422, 6.168], [3.028, 2.971, 11.678], [6.947, 1.982, 10.172], [7.087, 0.882, 12.843], [6.843, 3.628, 5.878], [4.062, 6.332, 11.31], [4.737, 7.821, 11.311], [3.22, 4.37, 12.574], [6.131, 7.797, 12.162], [8.673, 7.398, 13.056], [8.656, 5.58, 6.349], [7.586, 7.346, 15.287], [0.212, 9.227, 6.748], [0.396, 4.002, 11.183], [4.4, 2.756, 8.725], [9.568, 4.196, 12.129], [8.275, 7.118, 6.829], [8.705, 7.171, 9.926], [1.668, 9.402, 13.682], [4.267, 8.167, 5.386], [3.259, 9.254, 6.136], [3.869, 7.798, 8.504], [1.657, 8.867, 6.025], [5.261, 3.991, 6.14], [7.254, 4.49, 13.052], [8.094, 5.892, 10.719], [1.364, 8.813, 10.972], [4.216, 2.88, 5.514], [5.924, 1.253, 13.858], [1.083, 3.226, 15.589], [9.008, 6.829, 14.574], [3.661, 3.138, 10.155], [1.594, 2.156, 5.908], [10.28, 0.24, 6.261], [2.362, 7.375, 8.932], [4.88, 8.135, 9.738], [3.736, 8.831, 12.073], [8.092, 7.309, 8.45], [7.654, 9.836, 13.041], [3.691, 1.869, 12.616], [8.418, 1.574, 9.591], [3.715, 9.208, 7.707], [8.012, 4.549, 11.624], [8.252, 8.493, 10.769], [5.203, 6.975, 6.065], [7.202, 3.495, 10.696], [8.313, 3.641, 8.034], [10.388, 2.928, 14.495], [7.666, 8.39, 12.275], [0.012, 2.103, 8.059], [10.312, 7.096, 9.77], [4.516, 6.73, 7.505], [3.172, 1.799, 6.185], [5.078, 5.465, 5.44], [3.427, 1.845, 7.796], [1.402, 5.275, 11.022], [10.136, 3.797, 9.799], [3.462, 0.288, 5.629], [4.916, 3.97, 7.752], [10.334, 7.502, 15.149], [6.555, 0.933, 11.322], [9.313, 2.744, 8.927], [2.664, 5.758, 11.922], [0.502, 9.185, 8.367], [6.166, 3.673, 18.265], [4.626, 4.401, 22.515], [2.15, 2.646, 24.273], [4.959, 6.151, 24.326], [10.209, 2.644, 24.327], [2.15, 6.148, 24.273], [3.842, 10.329, 14.786], [9.633, 6.162, 19.225], [3.516, 9.648, 22.8], [7.399, 9.65, 24.271], [6.104, 7.897, 23.901], [0.852, 4.393, 23.902], [4.626, 0.899, 22.516], [2.099, 7.899, 22.314], [0.852, 7.895, 23.901], [10.768, 0.867, 18.86], [8.144, 7.845, 19.049], [0.855, 0.894, 23.902], [8.767, 9.647, 22.799], [2.456, 2.44, 15.083], [5.878, 5.781, 19.956], [9.879, 0.896, 22.515], [4.497, 2.582, 19.136], [7.349, 7.894, 22.314], [3.487, 4.306, 18.729], [2.15, 9.646, 24.273], [1.072, 9.812, 16.475], [7.4, 6.15, 24.274], [0.471, 2.596, 16.932], [3.303, 9.634, 20.506], [7.208, 4.216, 20.198], [7.067, 3.964, 15.696], [4.805, 7.852, 19.376], [1.954, 7.803, 20.151], [1.92, 4.553, 20.175], [3.515, 6.15, 22.8], [6.102, 0.897, 23.902], [4.958, 9.647, 24.326], [7.397, 2.646, 24.271], [4.654, 9.83, 18.761], [9.92, 9.615, 18.986], [10.21, 6.145, 24.324], [2.099, 4.398, 22.316], [3.266, 6.136, 20.695], [8.766, 2.644, 22.801], [8.766, 6.145, 22.799], [4.956, 2.651, 24.328], [0.856, 9.533, 20.432], [3.246, 2.663, 20.718], [0.62, 4.84, 18.491], [9.876, 4.393, 22.516], [6.269, 8.928, 17.486], [3.516, 2.65, 22.799], [7.349, 0.897, 22.315], [0.837, 2.824, 20.211], [6.101, 4.399, 23.903], [10.035, 2.832, 18.665], [7.346, 4.399, 22.317], [5.062, 2.155, 16.132], [2.099, 0.9, 22.315], [9.877, 7.896, 22.512], [6.627, 7.72, 20.376], [8.279, 6.079, 20.757], [0.684, 6.21, 20.622], [7.27, 0.981, 20.138], [3.274, 1.01, 18.753], [4.628, 7.899, 22.513], [10.209, 9.645, 24.326], [1.855, 0.878, 20.207], [8.654, 4.396, 18.819], [0.897, 6.461, 16.711], [0.393, 7.83, 18.647], [8.481, 3.437, 14.41], [5.402, 5.746, 14.658], [2.531, 9.143, 15.701], [7.82, 8.075, 17.088], [9.145, 5.234, 14.659], [4.352, 6.105, 18.628], [8.304, 1.917, 13.078], [8.212, 1.898, 15.691], [8.185, 1.742, 18.311], [4.123, 1.575, 14.527], [2.085, 6.967, 12.807], [1.368, 4.803, 15.76], [5.227, 6.182, 17.062], [6.821, 2.419, 16.965], [3.618, 9.235, 17.206], [2.567, 6.785, 18.316], [9.937, 10.588, 14.748], [8.558, 2.6, 20.689], [2.442, 7.296, 15.666], [5.838, 1.056, 18.406], [9.267, 6.53, 17.232], [8.705, 10.011, 20.516], [6.158, 9.719, 20.286], [5.946, 2.575, 20.552], [8.938, 9.521, 17.065]]}, "run_times": ["melt and quench of 2 cells with the learned potential PET-MAD, 64 runs (169 atoms): 2,035 to 5,130 s each on 4 vCPUs (AMD EPYC, Intel Xeon).", "r²SCAN relaxation, 128 runs (169 atoms): 124 to 1,449 s each on 16 vCPUs (AMD EPYC, Intel Xeon).", "HSE06 single point, 4 runs (169 atoms): 440 to 736 s each on 16 vCPUs (AMD EPYC, Intel Xeon)."]}